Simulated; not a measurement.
{"formula": "Sr2Cu(AsO4)2", "space_group": "C2/m", "property": "magnetic ground state among collinear orders", "method": {"name": "r²SCAN", "program": "dft", "known_error": "On insulators without a U in our tests, it told rightly whether a magnet has a net moment or is an antiferromagnet in 124 of 135, missed measured ordered moments by 0.4 μB on average, and gave an order to 9 of 22 that really have none. Its competing phases and elements may have used one too. Put on one zero, their energies agreed within 0.13 meV per atom in nine of ten, but about one magnetic run in fifty ended in another state."}, "notes": ["The moments are spins alone, and a site's is that within a sphere whose radius is about 0.4 of its atom's shortest bond.", "A label such as O3 counts that element's sites, in the structure's order."], "caution": "Some of these results are doubtful; see the notes after them.", "structure": {"cell": {"a": 11.817, "b": 5.251, "c": 6.806, "beta": 108.71}, "sites": [["Sr", "4i", 0.3316, 0, 0.2761], ["Cu", "2a", 0, 0, 0], ["As", "4i", 0.3555, 0, 0.7871], ["O", "4i", 0.214, 0, 0.627], ["O", "4i", 0.4518, 0, 0.6553], ["O", "8j", 0.1294, 0.2437, 0.0506]], "relaxed_in": "r²SCAN", "starting_structure": "a calculated one, made by putting other elements into a structure from the Materials Project or the Crystallography Open Database and relaxing it with the learned potential PET-OMat"}, "values": {"magnetic_order": "antiferromagnetic", "kind_of_order_is_decided_in_this_method": true, "net_moment_μB_per_formula_unit": 0.0, "site_moments_μB": {"Cu": [0.68, -0.68], "O3": [0.06, -0.06]}, "list_of_orders": [{"order": "the ground state's order (spins opposed in all of the Cu–Cu pairs at 5.25 Å, half at 6.47 Å and none at 6.81 Å)", "energy_meV_per_magnetic_atom": -15.1}, {"order": "spins opposed in all of the Cu–Cu pairs at 5.25 Å, half at 6.47 Å and all at 6.81 Å", "energy_meV_per_magnetic_atom": -15.1}, {"order": "spins opposed in none of the Cu–Cu pairs at 5.25 Å, all at 6.47 Å and all at 6.81 Å", "energy_meV_per_magnetic_atom": -0.4}, {"order": "spins opposed in none of the Cu–Cu pairs at 5.25 Å, all at 6.47 Å and none at 6.81 Å", "energy_meV_per_magnetic_atom": -0.4}, {"order": "parallel spins", "energy_meV_per_magnetic_atom": 0}]}, "ground_state": {"method": "r²SCAN", "program": "dft", "energy_above_hull_meV_per_atom": 8}, "notes_on_the_results": {"notes": ["By their coarse meshes of k-points, the list's energies can be several meV off.", "Spins are opposed in all of the Cu–Cu pairs at 5.25 Å and in half at 6.47 Å. The spins form alternating (110) layers, 4.8 Å apart.", "This is the lowest state found from seven collinear starts. The list's distances and energies, per Cu, are from rougher runs with fewer k-points, on the structure relaxed from parallel spins. With the full k-points, and relaxed only where that promised a gain, this state lies 15.1 meV per Cu below parallel spins. Relaxing this order promised next to no gain, so its structure is the one to which the parallel start relaxed. The list leaves out further states, from 0.0 up.", "Without a U, the gap in r²SCAN of a compound with moments on an open d shell can be several times too narrow."]}}